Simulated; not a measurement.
{"formula": "TlAgTe", "space_group": "Pnma", "property": "point defect", "of": {"defect": "interstitial Ag"}, "method": {"name": "HSE06 supercell at one k-point, with the atoms held where r²SCAN+rVV10 left them after a search in PBEsol, and corrected for its size", "program": "VASP 6.6.1, with our DFT code for the band gap and the permittivities, and pydefect 0.10.1 for the correction"}, "notes": ["Charges from +3 to −1 were calculated, in a supercell of 48 atoms whose images lie 11.7 Å apart. There, at one mean-value k-point, away from Γ, VASP relaxed ten defect structures with PBEsol, and then, with r²SCAN+rVV10, the best at each charge that the defect held. A relaxation stops, often at its first step in the second functional, once it is predicted to gain under 4 meV more in the first or 8 meV in the second, and that gain is counted. One that runs out of steps may have up to 50 meV left. The size correction (after Kumagai and Oba) uses a static permittivity of 30 to 44 by axis.", "Where Ag has a partly filled d or f shell, its levels are less sure, since its structures and spins come from semilocal functionals, and a hybrid too can misplace such a shell.", "Only its likeliest places were calculated, so a lower one may have been missed. Only the nearest neighbours are listed, so longer bonds may be left out.", "A shallow level's depth isn't the hybrid's own, since the model takes its mass and permittivity from the study in r²SCAN.", "The remaining notes are on the crystal's structure and ground state.", "r²SCAN+rVV10 puts Cu's and Ag's filled d levels too high, so such a compound's gap is typically 0.6 to 1.1 eV too narrow, and can close.", "With spin–orbit coupling a gap in r²SCAN+rVV10 is usually too narrow, so it needn't be nearer the real one than the gap without."], "structure": {"cell": {"a": 8.696, "b": 4.885, "c": 7.823}, "sites": [["Tl", "4c", 0.0144, 0.25, 0.1761], ["Ag", "4c", 0.335, 0.25, 0.916], ["Te", "4c", 0.1842, 0.25, 0.6013]], "relaxed_in": "r²SCAN+rVV10", "starting_structure": "a measured one from the Crystallography Open Database"}, "values": {"host_band_gap_eV": 1.08, "stable_charges": [1, 0], "transition_levels": [{"charges": "+1/0", "above_valence_band_eV": 1.08, "below_conduction_band_eV": 0.0, "kind": "shallow donor"}]}, "ground_state": {"method": "r²SCAN+rVV10", "program": "our DFT code", "energy_above_hull_meV_per_atom": 0, "magnetic_order": "none"}, "repeats": [{"of": "the study of a defect in HSE06", "report": ["Our DFT code repeated one HSE06 run for each charge that counts, on the structure that was picked from VASP's runs, with its own PAW files. Counting from the valence-band top, it has (+1/0) shallow, under 0.01 eV from the conduction-band bottom by a hydrogen-like model (shallow, under 0.01 eV from the conduction-band bottom by a hydrogen-like model). VASP's values are in brackets. Any hydrogen-like estimate comes from our DFT code's own mass. The gap, the step from the supercell's k-point to the true valence-band top and the permittivity weren't repeated. Our DFT code's orbitals weren't examined, so VASP's runs decide which states count. A shallow level is a hydrogen-like estimate, and the search for a deeper state wasn't repeated.", "VASP finds no acceptor level, and the states that our DFT code repeated give none."], "run_times": {"this_calculation": ["Our DFT code, HSE06 single point, 4 runs (1 k-point): from 53 s (49 atoms, charged cell) to 3.0 min (49 atoms, spin-polarised) on 16 vCPUs, summing to 7.6 min.", "pydefect, finite-size charge corrections, 2 runs: 2 to 3 s each on 4 vCPUs (AMD EPYC).", "Our DFT code, r²SCAN+rVV10 single point with band energies (12 atoms, 72 k-points, bands at 26 k-points): 12 s on 16 vCPUs (Intel Xeon).", "Together these used 2.1 vCPU-hours."]}}], "notes_on_the_results": {"notes": ["VASP then ran HSE06 on three of the defect's structures and on the perfect cell, with the atoms held. Those are the states that were stable in r²SCAN or might become so, with any other spin that lay lowest in PBEsol but that neither of the two could hold, and the hybrid hasn't tested any other charge. The valence-band top is the perfect cell's highest level, moved by r²SCAN's step from its k-point to the true top, and the gap of 1.1 eV is HSE06's by our DFT code. These values leave out spin–orbit coupling, which narrows the ground state's gap by 0.25 eV.", "As the Fermi level rises through the gap, the defect's charge goes from +1 to 0. (+1/0) is shallow: no deeper state of its electron was found, and a hydrogen-like model with a calculated band mass of 0.27 free-electron masses binds it by under 0.01 eV. No negative state was found to be stable in the gap (though the crossing (+1/−1) lies only 0.26 eV inside the conduction band).", "Counting from the valence-band top, the study from r²SCAN+rVV10's energies, in the same gap, has (+1/0) shallow, under 0.01 eV from the conduction-band bottom by a hydrogen-like model.", "At a charge of +1, it has 2 Te at 2.69 to 2.74 Å, 2 Ag at 2.84 to 3.08 Å and 3 Tl at 2.89 to 2.99 Å, and one Ag atom has moved 0.7 Å away from it."], "on_the_method": {"known_error": "This sort of defect wasn't checked systematically, but donors' levels deeper than 0.1 eV were 0.3 eV from measured ones on average, and anion vacancies' 0.5 eV."}}, "run_times": {"this_property": ["Our DFT code, r²SCAN single point, 2 runs (12 atoms): 9 s (45 k-points) and 13 s (128 k-points) on 4 vCPUs (Intel Xeon 6975P-C).", "Our DFT code, r²SCAN single point with band energies, 5 runs (12 atoms, 72 k-points): from 12 s (bands at 10 k-points) to 38 s (bands at 87 k-points) on 4 vCPUs, summing to 1.9 min.", "Our DFT code, HSE06 single point with band energies (12 atoms, 54 k-points, bands at 8 k-points): 5.2 min on 16 vCPUs (AMD EPYC).", "Our DFT code, HSE06 single point (12 atoms, 54 k-points): 2.1 min on 16 vCPUs (AMD EPYC).", "Our DFT code, r²SCAN single point with band energies (12 atoms, 72 k-points, bands at 4 k-points): 17 s on 4 vCPUs (AMD EPYC).", "Our DFT code, r²SCAN DFPT Γ-point phonons, permittivity and Born charges with their ground state (12 atoms, 72 k-points, 270-point k-mesh for the density and further k-points of its own for the field's response): 3.3 min on 16 vCPUs (AMD EPYC).", "pydefect, finite-size charge corrections, 12 runs: 2 to 3 s each on 4 vCPUs (AMD EPYC), summing to 27 s.", "Its runs, timed or not, include those on the perfect crystal, and the semilocal search for the defect's structures."]}}